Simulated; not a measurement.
{"material": "amorphous SiO₂/largely crystalline HfO₂ with an oxide layer of 50% Ac and 50% P", "family": "dipole layers between amorphous silica and largely crystalline hafnia", "design": {"dopant": "P", "codopant": "Ac", "share": 50}, "added_cations_1e14_per_cm2": {"Ac": 3.63, "P": 3.63}, "method": "Learned potentials made this structure. NEP89 quenched the two films, and PET-MAD relaxed them, and then, with every mass set to 25 u, melted the middle of the stack at 5000 K, held it at 3200 K for 4.5 ps, cooled it to 1400 K in 9 ps and then to 100 K, and relaxed it. r²SCAN at 500 eV (PAW, Γ point, dipole correction) then relaxed it for up to 12 steps, towards 0.12 eV/Å. Atoms tagged 0 stayed where the potentials put them, and those tagged 2 moved as one body. The undoped stacks' and crystalline oxides' values were calculated beforehand in the DFT code, with the same PAW files. A threshold shift is the vacuum step of a blank, which is the same stack with a layer of HfO₂, less this stack's. In trials with P alone, no chain of bonds joined the silica to the hafnia in 3 of 16 cells. The shift of such a cell is that of two separate faces with the oxide between them, and not of a bonded gate stack.", "check_against_measurements": "This method missed its check: for six elements, differences between mean shifts were 0.32 V off, where 0.25 was allowed and predicting no change gives 0.44. That supports a large change's direction, and not its size. The other quantities are unchecked. No measured shift was compared for Ac. No measured shift was compared for P.", "limits": "There is no silicon channel, gate metal or fixed charge, and the layer was put at the interface by hand. The potentials have no explicit long-range electrostatics. PET-MAD's energies favour large dipoles more than r²SCAN's do, so it probably exaggerates differences between layers. The slab's free faces can set its gap. The melt's height is fixed by an assumed volume for each oxide, which the added thickness mostly repeats.", "note": "This is one small glass. Its step scatters from glass to glass by 0.6 to 1.2 V, depending on the layer, so only the mean of many is a prediction. A state's shares are as the DFT code divides it among the atoms, and another division would give other shares.", "zero_of_the_shifts": "The blank only adds HfO₂ to HfO₂, which should shift nothing, yet its vacuum step lies 0.26 ± 0.05 V from that of the stack with no layer, for an unknown cause. So the zero of these shifts is unsure by about that much, and those from the blank were mostly more negative than the measured ones.", "threshold_shift_of_all_cells_V": {"mean": -0.328, "standard_error": 0.091, "cells": 127, "mean_from_the_stack_with_no_layer": -0.067}, "r2SCAN": {"vacuum_step_hafnia_less_silica_eV": -1.311, "slab_gap_eV": 3.503, "highest_filled_state_shares": {"Si": 0.02, "O": 0.94, "Hf": 0.0, "P": 0.01, "Ac": 0.02}, "lowest_empty_state_shares": {"Si": 0.0, "O": 0.43, "Hf": 0.57, "P": 0.0, "Ac": 0.0}, "threshold_shift_V": 0.915, "largest_force_left_eV_per_angstrom": 0.062, "dopants": {"Ac": {"effective_coordination_number": 6.1, "oxygen_bond_angstrom": 2.543, "share_of_its_oxygens_on_Si": 0.33, "share_of_its_oxygens_on_Hf": 0.42}, "P": {"effective_coordination_number": 3.92, "oxygen_bond_angstrom": 1.536, "share_of_its_oxygens_on_Si": 0.06, "share_of_its_oxygens_on_Hf": 0.5}}, "Si_O_Si_bridges": 43, "oxygens_on_one_Si": 10, "O_O_bonds": 0}, "structure_from_the_learned_potentials": {"cell_angstrom": [10.5, 10.5, 31.0], "elements": "Si O O Si Si Si Si O O Si Si O Si O O O O O O Si O O Si O O O O Si O Si O Si O O O O O O Si O O O Si O Si O Si Si O Si O Si Si O O Si O O O O O O O Si O Si O O O O O O O O O O Hf O O O O O O Hf Hf O Hf Hf Hf Hf O Hf O O Hf Hf Hf O O O O O O Hf Hf O O O O O O O Hf O O Hf O O O O O Hf O Hf O O O O O O O Hf O Hf O Hf Hf O O O Hf O Hf Hf P Ac P O Ac O O O P O O Ac Ac O O O O O O O O O O P", "tags": "111001111100101010001101100110101000101010111000011100101001101101110101111211211211111112111211211121221121112122111221211122121221121121112211111111111111111111111111", "positions_angstrom": [[0.49, 2.684, 17.942], [4.52, 4.462, 10.8], [3.182, 7.98, 11.36], [3.596, 3.694, 6.615], [5.059, 10.08, 8.435], [7.311, 5.701, 13.202], [2.534, 3.243, 14.056], [10.166, 10.153, 12.252], [9.158, 2.32, 13.245], [1.659, 7.366, 11.535], [6.963, 6.134, 8.202], [6.933, 4.547, 8.493], [9.918, 9.388, 10.892], [4.485, 0.013, 5.224], [5.93, 4.829, 13.187], [4.47, 0.942, 7.738], [4.977, 2.458, 12.47], [0.477, 1.61, 7.882], [4.698, 9.013, 7.287], [1.615, 8.083, 7.074], [9.1, 6.821, 16.365], [10.152, 5.726, 9.359], [4.222, 6.594, 6.568], [10.441, 3.89, 11.361], [7.947, 3.43, 10.903], [10.227, 4.294, 7.224], [6.672, 10.283, 8.601], [4.274, 9.137, 11.188], [3.42, 4.382, 13.25], [5.058, 1.201, 6.221], [8.632, 4.781, 13.096], [3.952, 9.093, 5.823], [10.004, 10.471, 9.688], [4.401, 7.62, 5.287], [2.312, 8.982, 5.864], [0.42, 6.954, 7.001], [1.676, 5.825, 10.972], [8.428, 6.353, 7.5], [4.34, 3.243, 9.674], [5.656, 6.439, 7.31], [0.598, 8.25, 10.664], [4.059, 3.789, 8.162], [3.71, 1.558, 11.96], [3.376, 2.135, 10.461], [7.234, 3.23, 9.435], [4.502, 2.638, 5.771], [7.608, 0.792, 7.702], [0.862, 3.185, 7.699], [8.03, 2.126, 8.574], [7.108, 7.845, 10.888], [2.09, 2.689, 18.369], [0.677, 4.791, 10.218], [9.959, 5.845, 7.74], [2.048, 3.235, 6.599], [8.432, 8.723, 10.796], [10.395, 0.1, 8.136], [6.806, 7.113, 9.481], [1.39, 3.783, 9.125], [3.802, 5.15, 5.966], [4.197, 9.73, 9.704], [5.966, 3.118, 17.458], [8.996, 0.065, 7.273], [1.066, 3.765, 14.228], [4.753, 4.085, 12.369], [0.916, 9.347, 7.874], [9.06, 3.51, 12.129], [5.794, 2.537, 9.684], [5.796, 8.667, 11.42], [6.688, 1.162, 6.386], [1.308, 7.495, 13.089], [2.917, 7.122, 7.482], [7.306, 6.678, 11.967], [9.252, 9.605, 18.411], [1.374, 0.812, 21.679], [9.793, 5.476, 20.887], [6.766, 0.278, 25.776], [9.297, 1.91, 15.222], [2.242, 10.299, 19.134], [8.696, 6.054, 24.136], [4.008, 4.477, 18.387], [6.897, 3.442, 20.819], [9.96, 4.014, 23.394], [6.077, 5.812, 19.709], [2.645, 1.479, 20.2], [3.653, 1.723, 17.02], [9.429, 2.261, 20.839], [2.472, 8.481, 20.129], [8.775, 4.031, 20.023], [0.22, 2.341, 22.413], [5.294, 5.854, 24.645], [0.865, 8.297, 21.3], [5.589, 2.455, 23.0], [7.834, 7.513, 19.24], [3.606, 9.446, 24.604], [5.65, 9.978, 21.06], [10.305, 5.976, 22.796], [7.632, 7.632, 23.429], [4.268, 2.476, 21.481], [9.082, 7.614, 21.997], [3.473, 7.716, 22.16], [6.678, 4.856, 25.619], [2.546, 1.855, 13.111], [0.398, 7.555, 23.9], [5.526, 9.897, 24.585], [5.015, 6.831, 21.2], [6.402, 8.366, 21.868], [7.44, 2.721, 23.686], [6.11, 6.147, 22.833], [8.058, 5.135, 18.463], [1.749, 3.349, 20.989], [2.018, 2.517, 23.52], [4.359, 1.794, 19.096], [2.77, 0.589, 23.348], [6.092, 7.925, 24.756], [2.759, 6.593, 19.711], [9.692, 8.191, 19.932], [3.418, 3.059, 15.454], [6.411, 0.31, 22.968], [4.652, 4.141, 23.622], [4.965, 0.49, 16.532], [3.539, 6.586, 25.147], [2.904, 4.131, 22.495], [3.511, 9.25, 14.672], [0.748, 9.928, 17.463], [8.574, 9.312, 24.047], [9.918, 0.846, 23.491], [6.82, 0.201, 19.646], [8.931, 2.441, 25.725], [4.187, 4.928, 21.109], [1.867, 5.68, 23.113], [4.486, 1.332, 24.172], [2.097, 4.951, 18.82], [1.95, 5.437, 17.014], [8.208, 0.97, 24.606], [8.154, 2.549, 18.487], [10.236, 9.326, 22.814], [8.332, 4.097, 24.82], [3.727, 0.002, 21.573], [1.592, 8.453, 16.072], [9.334, 9.94, 20.97], [2.489, 7.713, 23.903], [1.485, 9.644, 23.652], [8.774, 0.721, 19.531], [5.17, 3.592, 19.818], [7.112, 6.298, 18.646], [6.199, 9.35, 17.39], [3.125, 8.197, 15.67], [2.114, 0.605, 16.59], [0.601, 6.007, 14.977], [0.032, 1.225, 18.5], [4.024, 8.069, 16.903], [4.71, 8.562, 19.931], [7.376, 2.632, 17.111], [9.331, 7.703, 14.082], [3.122, 6.796, 15.001], [1.232, 9.943, 13.855], [4.566, 5.338, 16.206], [7.234, 6.425, 14.666], [7.548, 8.72, 15.6], [7.661, 1.207, 16.527], [0.07, 2.832, 16.42], [6.338, 6.67, 17.402], [3.847, 10.452, 12.082], [8.012, 3.491, 16.018], [0.836, 8.221, 18.753], [0.051, 3.991, 18.809], [10.174, 0.175, 15.664], [8.354, 7.501, 15.224]]}, "structure_after_r2SCAN": {"cell_angstrom": [10.5, 10.5, 31.0], "elements": "Si O O Si Si Si Si O O Si Si O Si O O O O O O Si O O Si O O O O Si O Si O Si O O O O O O Si O O O Si O Si O Si Si O Si O Si Si O O Si O O O O O O O Si O Si O O O O O O O O O O Hf O O O O O O Hf Hf O Hf Hf Hf Hf O Hf O O Hf Hf Hf O O O O O O Hf Hf O O O O O O O Hf O O Hf O O O O O Hf O Hf O O O O O O O Hf O Hf O Hf Hf O O O Hf O Hf Hf P Ac P O Ac O O O P O O Ac Ac O O O O O O O O O O P", "tags": "111001111100101010001101100110101000101010111000011100101001101101110101111211211211111112111211211121221121112122111221211122121221121121112211111111111111111111111111", "positions_angstrom": [[0.197, 2.646, 17.698], [4.54, 4.416, 10.766], [3.153, 7.958, 11.311], [3.596, 3.694, 6.615], [5.059, 10.08, 8.435], [7.308, 5.667, 13.139], [2.461, 3.314, 13.91], [10.147, 10.166, 12.22], [9.039, 2.3, 13.149], [1.611, 7.395, 11.493], [6.963, 6.134, 8.202], [6.933, 4.547, 8.493], [9.887, 9.379, 10.878], [4.485, 0.013, 5.224], [6.042, 4.644, 13.112], [4.47, 0.942, 7.738], [4.968, 2.372, 12.41], [0.477, 1.61, 7.882], [4.698, 9.013, 7.287], [1.615, 8.083, 7.074], [8.882, 7.17, 16.228], [10.138, 5.721, 9.356], [4.222, 6.594, 6.568], [10.421, 3.839, 11.299], [7.907, 3.48, 10.882], [10.227, 4.294, 7.224], [6.672, 10.283, 8.601], [4.246, 9.115, 11.175], [3.513, 4.383, 13.217], [5.058, 1.201, 6.221], [8.695, 4.827, 13.049], [3.952, 9.093, 5.823], [9.969, 10.467, 9.673], [4.401, 7.62, 5.287], [2.312, 8.982, 5.864], [0.42, 6.954, 7.001], [1.632, 5.829, 10.986], [8.428, 6.353, 7.5], [4.349, 3.208, 9.643], [5.656, 6.439, 7.31], [0.565, 8.254, 10.582], [4.059, 3.789, 8.162], [3.674, 1.533, 11.888], [3.368, 2.095, 10.384], [7.223, 3.228, 9.419], [4.502, 2.638, 5.771], [7.608, 0.792, 7.702], [0.862, 3.185, 7.699], [8.03, 2.126, 8.574], [7.075, 7.835, 10.873], [1.781, 2.657, 18.167], [0.666, 4.787, 10.209], [9.959, 5.845, 7.74], [2.048, 3.235, 6.599], [8.406, 8.701, 10.81], [10.395, 0.1, 8.136], [6.786, 7.151, 9.441], [1.39, 3.783, 9.125], [3.802, 5.15, 5.966], [4.194, 9.731, 9.699], [5.703, 3.063, 17.353], [8.996, 0.065, 7.273], [1.027, 3.909, 14.014], [4.81, 4.004, 12.317], [0.916, 9.347, 7.874], [9.039, 3.524, 12.079], [5.799, 2.501, 9.648], [5.773, 8.669, 11.419], [6.688, 1.162, 6.386], [1.212, 7.608, 13.019], [2.917, 7.122, 7.482], [7.194, 6.592, 11.872], [8.965, 9.564, 18.233], [1.048, 0.81, 21.472], [9.526, 5.52, 20.634], [6.426, 0.27, 25.562], [8.976, 1.753, 15.073], [1.947, 10.27, 18.931], [8.356, 6.046, 23.921], [3.709, 4.412, 18.184], [6.608, 3.448, 20.585], [9.62, 4.006, 23.18], [5.757, 5.795, 19.475], [2.302, 1.456, 19.977], [3.385, 1.696, 16.865], [9.125, 2.253, 20.635], [2.161, 8.45, 19.928], [8.514, 4.03, 19.801], [-0.113, 2.335, 22.209], [4.954, 5.846, 24.431], [0.55, 8.261, 21.111], [5.24, 2.452, 22.79], [7.508, 7.514, 19.111], [3.267, 9.438, 24.389], [5.322, 9.969, 20.834], [9.975, 5.978, 22.582], [7.293, 7.624, 23.215], [3.927, 2.466, 21.286], [8.746, 7.603, 21.798], [3.152, 7.7, 21.969], [6.339, 4.848, 25.405], [2.486, 1.924, 12.973], [0.059, 7.547, 23.685], [5.186, 9.889, 24.371], [4.668, 6.819, 20.956], [6.057, 8.362, 21.665], [7.1, 2.713, 23.472], [5.758, 6.139, 22.621], [7.793, 5.158, 18.266], [1.41, 3.35, 20.781], [1.678, 2.509, 23.306], [4.047, 1.734, 18.94], [2.431, 0.581, 23.134], [5.752, 7.917, 24.541], [2.537, 6.573, 19.548], [9.4, 8.152, 19.729], [3.237, 3.04, 15.34], [6.072, 0.302, 22.754], [4.312, 4.133, 23.408], [4.691, 0.495, 16.34], [3.2, 6.578, 24.933], [2.57, 4.125, 22.274], [3.433, 9.118, 14.577], [0.462, 9.868, 17.242], [8.235, 9.304, 23.832], [9.579, 0.838, 23.276], [6.539, 0.184, 19.461], [8.591, 2.433, 25.511], [3.88, 4.899, 20.907], [1.527, 5.672, 22.899], [4.147, 1.324, 23.958], [1.813, 4.926, 18.64], [1.58, 5.428, 16.886], [7.868, 0.962, 24.392], [7.916, 2.551, 18.302], [9.899, 9.32, 22.604], [7.993, 4.089, 24.606], [3.402, -0.019, 21.389], [1.42, 8.439, 15.917], [9.048, 9.92, 20.769], [2.15, 7.705, 23.689], [1.145, 9.636, 23.437], [8.492, 0.689, 19.325], [4.868, 3.556, 19.61], [6.829, 6.305, 18.464], [5.983, 9.326, 17.151], [2.942, 8.09, 15.554], [1.834, 0.591, 16.385], [0.345, 6.08, 14.8], [-0.257, 1.195, 18.281], [3.798, 7.942, 16.808], [4.386, 8.564, 19.728], [7.094, 2.565, 16.964], [9.042, 7.659, 13.806], [2.894, 6.695, 14.889], [1.288, 10.091, 13.78], [4.437, 5.284, 15.989], [7.078, 6.375, 14.592], [7.205, 8.809, 15.184], [7.373, 1.111, 16.461], [-0.224, 2.756, 16.161], [6.126, 6.691, 17.193], [3.77, 10.429, 12.062], [7.68, 3.371, 15.812], [0.556, 8.162, 18.572], [-0.261, 3.94, 18.572], [9.904, 0.066, 15.53], [8.11, 7.615, 14.994]]}, "run_times": ["melt and quench of 2 cells with the learned potential PET-MAD, 64 runs (168 atoms): 2,144 to 7,727 s each on 4 vCPUs (AMD EPYC, Intel Xeon).", "r²SCAN relaxation, 127 runs (168 atoms): 392 to 2,006 s each on 16 vCPUs (AMD EPYC, Intel Xeon).", "HSE06 single point, 4 runs (168 atoms): 931 to 1,715 s each on 16 vCPUs (AMD EPYC, Intel Xeon)."]}